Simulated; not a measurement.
{"formula": "CuZnGa3", "space_group": "P-1", "property": "orbital make-up of the electronic states", "method": {"name": "r²SCAN, with Löwdin's projections of the states", "program": "our DFT code", "known_error": "In our tests on 61 crystals, our DFT code and VASP agreed within 0.05 eV on a centre and 1 point on a share nine times in ten, but another choice of orbitals often changes a share by 10 to 60% of itself, and typically moves a centre by 0.1 eV, or by 0.3 for an early metal's d and 0.7 for a metal's p."}, "notes": ["Our DFT code projects the states on free atoms' orbitals, made orthogonal by Löwdin's method, and our own script averages over energy, so counts and shares are approximate.", "A shell's centre is the mean energy of the middle 80% of its filled states, over all its element's atoms, and its marks are the means around their 10% and 90% points. Its count includes its share of the bonds, so a formally empty shell has one too.", "In our tests against measurement (in arXiv:1505.05245 and arXiv:2007.11150), r²SCAN put the d states of Zn and Cd 1.6 to 3.2 eV too high.", "Energies are from the Fermi level, and states are counted down to −12 eV, or −17 for Zn 3d, Ga 4s and Ga 4p. A shell may have gaps between its marks, so its centre is a mean and needn't be a level. Weight in a distant band can pull a mark far out, and the centre too.", "Densities of states are of both spins, and are converged to about 5%, except beside narrow peaks and in dips. Those at the Fermi level are averaged over about 0.1 eV, so beside a steep edge they take in its tail.", "The rest of the states lies in shells that aren't named, such as most elements' outer s, or in no orbital, as between the atoms. Most metals' empty p shells aren't projected on, so their neighbours' counts and shares take in part of that weight.", "The remaining notes are on the crystal's structure and ground state.", "The crystal's structure is within 0.1 Å of space group C2/m."], "caution": "The crystal's structure or ground state is in some doubt; see the notes after the results.", "values": {"filled_shells": {"Cu 3d": {"electrons_per_atom": 9.7, "centre_eV": -3.48, "lower_mark_eV": -4.4, "upper_mark_eV": -2.5}, "Zn 3d": {"electrons_per_atom": 9.9, "centre_eV": -7.95, "lower_mark_eV": -8.4, "upper_mark_eV": -7.4}, "Ga 4s": {"electrons_per_atom": 1.1, "centre_eV": -7.17, "lower_mark_eV": -10.3, "upper_mark_eV": -2.4}, "Ga 4p": {"electrons_per_atom": 2.5, "centre_eV": -3.73, "lower_mark_eV": -8.5, "upper_mark_eV": -0.8}}, "states_at_the_fermi_level_per_eV_per_atom": 0.22, "mean_states_per_eV_per_atom_in_ranges_from_the_fermi_level": {"−1.5 to 0 eV": 0.29, "−0.3 to 0 eV": 0.23, "0 to 0.3 eV": 0.21, "0 to 1.5 eV": 0.25}, "shares_at_the_fermi_level_percent": {"Ga 4p": 74, "Cu 3d": 8, "Ga 4s": 6, "Zn 3d": 1, "the rest": 11}, "states_at_the_fermi_level_per_eV_per_atom_of_its_element": {"Cu 3d": 0.089, "Zn 3d": 0.01, "Ga 4s": 0.021, "Ga 4p": 0.27}}, "structure": {"cell": {"a": 4.099, "b": 6.34, "c": 8.46, "alpha": 66.66, "beta": 61.24, "gamma": 71.29}, "sites": [["Cu", "2i", 0.1703, 0.3322, 0.4142], ["Zn", "2i", 0.171, 0.1279, 0.0156], ["Ga", "2i", 0.1549, 0.7298, 0.2311], ["Ga", "2i", 0.1775, 0.9326, 0.6067], ["Ga", "2i", 0.1763, 0.5291, 0.8095]], "relaxed_in": "r²SCAN", "starting_structure": "a calculated one from the Alexandria database"}, "ground_state": {"method": "r²SCAN", "program": "our DFT code", "energy_above_hull_meV_per_atom": 48, "magnetic_order": "none"}, "notes_on_the_results": {"notes": ["Within 1.5 eV of the Fermi level the density of states, per eV and atom and averaged over about 0.1 eV, is highest (0.41) at the lower end of that range. Within 1.5 eV of the Fermi level it is lowest (0.17) at +0.65 eV.", "The remaining notes are on the crystal's structure and ground state.", "The crystal's relaxation moved far from the starting structure."]}, "run_times": {"this_property": ["Our DFT code, r²SCAN single point with density of states (10 atoms, 270 k-points, 2,040-point k-mesh for the density of states): 1.8 min on 16 vCPUs (Intel Xeon)."]}}